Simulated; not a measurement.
{"formula": "AgRhF6", "space_group": "P2_1/c", "property": "effective masses", "method": {"name": "r²SCAN without spin–orbit coupling or phonons, as the bare bands' conductivity masses, averaged over each edge's carriers at 300 K", "program": "The DFT code and BoltzTraP2 26.3.1"}, "notes": ["A carrier's mass is the harmonic mean over directions.", "The distance to the next band is the least at one k-point, among the states within 0.1 eV of the edge.", "A density-of-states mass is that of one band with both spins which would hold as many carriers.", "The moments are held in their order, which a real crystal may have lost at 300 K. Another order, even of nearly the same energy, can halve or double a heavy mass.", "Coordinates of k are in the reciprocal axes of the conventional cell.", "The remaining notes are on the crystal's structure and ground state.", "r²SCAN can choose the wrong magnetic order, or give one to a crystal that really has none."], "caution": "Some of these results are doubtful; see the notes after them.", "values": {"electron_mass_mₑ": 4.4, "electron_masses_by_direction_mₑ": {"along b": 2.1, "at 4° from a": 5.8, "at 4° from the normal to the ab plane": 32}, "electron_density_of_states_mass_mₑ": 7.5, "effective_density_of_conduction_states_at_300_K_per_cm3": 5.1e+20, "conduction_bottom_at": "near k = (0.11, 0.43, −0.57)", "distance_to_the_next_conduction_band_of_its_spin_eV": 0.0, "distance_to_the_conduction_bottom_of_the_other_spin_eV": 2.05, "hole_mass_mₑ": 5.3, "hole_masses_by_direction_mₑ": {"at 12° from the normal to the ab plane": 3.7, "at 12° from a": 6.6, "along b": 7.2}, "hole_density_of_states_mass_mₑ": 3.4, "effective_density_of_valence_states_at_300_K_per_cm3": 1.5e+20, "valence_top_at": "Γ", "distance_to_the_next_valence_band_of_its_spin_eV": 0.03, "distance_to_the_valence_top_of_the_other_spin_eV": 0.32}, "structure": {"cell": {"a": 4.96, "b": 5.581, "c": 9.525, "beta": 122.36}, "sites": [["Ag", "2a", 0, 0, 0], ["Rh", "2d", 0.5, 0, 0.5], ["F", "4e", 0.1107, 0.1604, 0.4298], ["F", "4e", 0.274, 0.6981, 0.4236], ["F", "4e", 0.4373, 0.0515, 0.2895]], "relaxed_in": "r²SCAN", "starting_structure": "a calculated one from the Alexandria database"}, "ground_state": {"method": "r²SCAN", "program": "dft", "energy_above_hull_meV_per_atom": 7, "magnetic_order": "ferromagnetic"}, "notes_on_the_results": {"notes": ["HSE06 puts the conduction bottom at Γ, so the electrons' masses may differ from these.", "The gap of these bands, 0.14 eV, is well under HSE06's, 1.54, so their edges may be other states than the real ones, or have other shapes.", "The remaining notes are on the crystal's structure and ground state.", "The crystal lies 7 meV per atom above another structure of this formula, one from Alexandria in space group P-1.", "Without a U, the gap in r²SCAN of a compound with moments on an open d shell can be several times too narrow.", "The ground state leaves out spin–orbit coupling, which is strong on Rh, and can change or remove the moments, and with them the order and any gap."], "on_the_method": {"known_error": "We have no test on magnets or on bands as narrow as its electrons' and holes', whose masses depend strongly on the functional, and whose real carriers often hop as small polarons."}}, "run_times": {"this_property": ["r²SCAN single point with band energies, 7 runs (16 atoms, 200 k-points, spin-polarised): from 15 s (bands at 1 k-point) to 41 s (bands at 320 k-points) on 16 vCPUs (AMD EPYC), summing to 3.1 min.", "BoltzTraP2, band interpolation and Boltzmann transport (16 atoms, 11 bands, 650 irreducible k-points): 47 s on 4 vCPUs (AMD EPYC).", "Together these used 53 vCPU-minutes."]}}